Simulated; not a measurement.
{"formula": "Ba3As", "space_group": "R-3m", "property": "magnetic ground state among collinear orders", "method": {"name": "r²SCAN+rVV10", "program": "dft", "known_error": "On metals with no moment on V to Ni or in an f shell in our tests, it told rightly whether a magnet has a net moment or is an antiferromagnet in 4 of 7, gave moments to 7 of 18 that have no magnetic order, and made weak magnets' moments several times too large. Its competing phases and elements may have used any of our builds. Put on one zero, their energies agreed within 0.13 meV per atom in nine of ten, but about one magnetic run in fifty ended in another state."}, "notes": ["The moments are spins alone, and a site's is that within a sphere whose radius is about 0.4 of its atom's shortest bond.", "A label such as Ba1 counts that element's sites, in the structure's order."], "caution": "Some of these results are doubtful; see the notes after them.", "structure": {"cell": {"a": 4.695, "c": 35.236}, "sites": [["Ba", "3a", 0, 0, 0], ["Ba", "6c", 0, 0, 0.2163], ["As", "3b", 0, 0, 0.5]], "relaxed_in": "r²SCAN+rVV10", "starting_structure": "a calculated one from the Alexandria database"}, "values": {"magnetic_order": "antiferromagnetic", "kind_of_order_is_decided_in_this_method": false, "net_moment_μB_per_formula_unit": 0.0, "site_moments_μB": {"Ba1": [0.11, -0.11], "Ba2": [0.04, -0.04], "As": [0.03, -0.03, 0.0]}}, "ground_state": {"method": "r²SCAN+rVV10", "program": "dft", "energy_above_hull_meV_per_atom": 70}, "notes_on_the_results": {"notes": ["By their coarse meshes of k-points, the list's energies can be several meV off.", "The magnetic order is undecided, since the lowest states are too close to rank with confidence. One of them has a net moment of 1.0 μB per formula unit, and the values are for another. Spins are parallel out to 9.39 Å, and opposed in half of the Ba1–Ba1 pairs at 12.05 Å and in none at 12.42 Å. The spins form (001) layers 11.7 Å apart, two up and two down. DFT often gives a metal weak moments that the real one lacks, so this one's may not be real.", "This is the lowest state found from seven collinear starts. The list's distances and energies, per magnetic atom, are from rougher runs with fewer k-points, on the structure to which parallel spins first relaxed. With the two compared states relaxed and with the full k-points, this state lies 2.5 meV per magnetic atom below parallel spins. Most of the moment lies outside the spheres of the atoms that count as magnetic, so these energies aren't couplings between those atoms' spins. The list leaves out further states, from +67 up. The atoms that count as magnetic here are 1/3 of the Ba.", "Parallel spins gain 6.8 meV per magnetic atom by a distortion that changes the crystal's symmetry, to which an opposed order led, and the comparison allows for that.", "In its magnetic order, a distortion shifts atoms by up to 0.04 Å, which is averaged out in the structure that is given.", "The ground state's bands, in r²SCAN+rVV10, touch or overlap only slightly, and that functional can close a real gap."]}}